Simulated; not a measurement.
{"formula": "Y2Ti2O7", "space_group": "Fd-3m", "property": "the gap in a hybrid whose exact exchange follows the crystal's screening at every distance", "method": {"name": "a range-separated dielectric-dependent hybrid, starting from the crystal as relaxed in r²SCAN", "program": "dft", "run_in": "DD-RSH-CAM with spin–orbit coupling", "in_general": "DD-RSH-CAM (Chen et al., 2018, Phys. Rev. Materials 2, 073803) has full exact exchange at short range, and at long range a share 1/ε∞, by r²SCAN. Elements beyond Ni bring spin–orbit coupling, except beside some lanthanides. Zero-point motion is omitted. On 37 semiconductors without O or Cu, at measured cells, its mean error was 0.16 eV, and plain HSE06's 0.22. Many oxides' gaps are 0.5 to 1 eV too wide. The DFT code gives the permittivity, the screening and the levels. Our own scripts fit the range, and find the band edges, taking levels between the k-mesh's points from a like hybrid of shorter range.", "caveats": ["Where a band edge is made of d levels whose shell isn't full, DD-RSH-CAM's gap can be far too wide: by 1 to 3 eV in the monoxides from MnO to NiO (Liu et al., 2020, J. Phys.: Condens. Matter 32, 015502). In our tests it is 0.7 eV too wide in TiO₂, whose shell is empty, and in LiCoO₂, whose cobalt has no moment, it is 6.5 eV where HSE06 gives 4.2."]}, "notes": ["The DFT code calculated the crystal as relaxed in r²SCAN, with no atom moved, and made its orbitals self-consistent in the dielectric-dependent hybrid DD-RSH-CAM. Here its share of exact exchange falls from 100% at short range to 18.6% at long range, and the rest is PBE's. The share is half way down when two electrons are 0.33 Å apart.", "The share at long range is the inverse of the electronic permittivity, which by perturbation theory in r²SCAN is 5.38.", "Where a band edge is made of d levels whose shell isn't full, DD-RSH-CAM's gap can be far too wide: by 1 to 3 eV in the monoxides from MnO to NiO (Liu et al., 2020, J. Phys.: Condens. Matter 32, 015502). In our tests it is 0.7 eV too wide in TiO₂, whose shell is empty, and in LiCoO₂, whose cobalt has no moment, it is 6.5 eV where HSE06 gives 4.2."], "values": {"band_gap_by_DD-RSH-CAM_in_eV": 5.66, "excess_of_the_least_direct_gap_over_the_band_gap_by_DD-RSH-CAM_in_eV": 0.03, "electronic_permittivity_by_r²SCAN": 5.38, "inverse_range_of_the_screening_in_Å⁻¹": 1.43}, "structure": {"origin_choice": 2, "cell": {"a": 10.095}, "sites": [["Y", "16c", 0, 0, 0], ["Ti", "16d", 0.5, 0.5, 0.5], ["O", "8a", 0.125, 0.125, 0.125], ["O", "48f", 0.4204, 0.125, 0.125]], "relaxed_in": "r²SCAN", "starting_structure": "a measured one from the Crystallography Open Database"}, "notes_on_the_results": {"notes": ["The inverse range, μ = 1.43 Å⁻¹, is fitted to the screening, as calculated at 1066 wavevectors in the random-phase approximation on r²SCAN's bands.", "Band gap in DD-RSH-CAM, with spin–orbit coupling: 5.66 eV, indirect, from X to Γ. The least direct gap is 5.69 eV, at Γ. Without the coupling the band gap is the same."]}, "run_times": {"this_calculation": ["r²SCAN DFPT permittivity and Born charges with their ground state (22 atoms, 4×4×4 k-mesh, 6×6×6 k-mesh for the field's response in a reduced basis): 2.3 min on 16 vCPUs (Intel Xeon).", "RPA@r²SCAN dielectric matrix at one q-point with its ground state (22 atoms, 4 k-points, 1,073 empty bands, 150 eV screening cutoff): 13 s on 16 vCPUs (AMD EPYC).", "DD-RSH-CAM single point (22 atoms, 3×3×3 k-mesh): 24 s on 16 vCPUs (Intel Xeon).", "DD-RSH-CAM's screened stand-in single point with band energies (22 atoms, 3×3×3 k-mesh, bands at 5 k-points): 1.7 min on 16 vCPUs (AMD EPYC).", "r²SCAN+SOC single point with band energies (22 atoms, 3×3×3 k-mesh, with a search for the band edges over many further k-points): 2.1 min on 16 vCPUs (AMD EPYC).", "DD-RSH-CAM+SOC single point (22 atoms, 3×3×3 k-mesh): 2.5 min on 16 vCPUs (AMD EPYC).", "DD-RSH-CAM's screened stand-in+SOC single point with band energies (22 atoms, 3×3×3 k-mesh, bands at 1 k-point): 1.7 min on 32 vCPUs (AMD EPYC).", "Together these used 3.3 vCPU-hours."]}}